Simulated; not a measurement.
{"formula": "Mg5In", "space_group": "Cm", "property": "Bader charges", "method": {"name": "r²SCAN, with Bader's analysis of the density", "program": "our DFT code", "known_error": "In our tests on over 100 crystals, our DFT code's and VASP's mean charges of an element differed by 0.01 e in the median, and by about 0.3 e at most, in perchlorates, where our DFT code's match a calculation with all the electrons."}, "notes": ["Sites are numbered by element in the order of the structure's list, and are given only where an element's atoms differ by 0.05 e or more.", "A Bader charge is not an oxidation state: in a salt it's usually smaller, and in an alloy it also counts how the atoms share the space.", "Our own script averages the atoms' charges, and gives any maximum of the density on a bond between two like atoms of a non-metal or metalloid to those atoms.", "Electrons between the atoms, as in an electride, count as an atom's unless the density has a maximum there."], "caution": "The crystal's structure or ground state is in some doubt; see the notes after the results.", "values": {"mean_charges_e": {"Mg": 0.43, "In": -2.13}, "charges_of_unlike_sites_e": {"Mg1": 0.5, "Mg2": 0.68, "Mg3": 0.11, "Mg4": 0.48, "Mg5": 0.35}, "mean_basin_volumes_Å3": {"Mg": 18.2, "In": 44.4}}, "structure": {"cell": {"a": 11.677, "b": 3.226, "c": 7.461, "beta": 105.22}, "sites": [["Mg", "2a", 0, 0, 0], ["Mg", "2a", 0.0525, 0, 0.6107], ["Mg", "2a", 0.3311, 0, 0.6665], ["Mg", "2a", 0.385, 0, 0.2743], ["Mg", "2a", 0.6631, 0, 0.3344], ["In", "2a", 0.7213, 0, 0.9445]], "relaxed_in": "r²SCAN", "starting_structure": "a calculated one from the Alexandria database"}, "ground_state": {"method": "r²SCAN", "program": "our DFT code", "energy_above_hull_meV_per_atom": 25, "magnetic_order": "none"}, "notes_on_the_results": {"notes": ["The remaining notes are on the crystal's structure and ground state.", "Another structure of this formula, one from the Materials Project in space group P-62m, lies 7 meV per atom below the crystal."]}, "run_times": {"this_property": ["Our DFT code, r²SCAN single point with Bader charges (6 atoms, 768 k-points): 16 s on 16 vCPUs (Intel Xeon)."]}}